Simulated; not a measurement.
{"formula": "MnSe2O5", "space_group": "Pbcn", "property": "magnetocrystalline anisotropy and orbital moments", "method": {"name": "r²SCAN with spin–orbit coupling, in the projected form, by second variation, without the spins' canting", "program": "dft", "known_error": "On insulators with first-row d³ or high-spin d⁵ ions in our tests, it missed the measured anisotropy by up to 0.35 meV per magnetic atom. On eight of those in the DFT code, second variation missed by up to 0.13 meV, which was half of that crystal's measured value, and gave the wrong sign for one with a tiny anisotropy. r²SCAN has no unique form for spins that can tilt. On 60 random magnets with small cells, in the DFT code but with older PAW data and coarser k-meshes, the spin–orbit part in its multicollinear form, which we trust less, differed from the projected form's by a median of 21%, and had the other sign for 6."}, "notes": ["These values belong to the calculated collinear order, which may well not be the real one, and another order would have others.", "The anisotropy is for 0 K, and includes the dipolar energy. We haven't tested the orbital moments against measurements.", "An element's sites are numbered as they come in the structure.", "The remaining notes are on the crystal's structure and ground state.", "In our tests on oxides of divalent Mn or Ni, the gap in r²SCAN with a U was mostly too narrow, by up to 1.8 eV.", "r²SCAN+U can choose the wrong magnetic order, or give one to a crystal that really has none."], "caution": "Some of these results are doubtful; see the notes after them.", "values": {"anisotropy_constant_MJ_per_m3": 0.0053, "anisotropy_energy_meV_per_magnetic_atom": 0.0038, "easy_axis": "a", "hard_axis": "b", "direction_is_clear_of_the_known_error": false, "orbital_moments_μB": {"spins along a": {"Mn": 0.002}, "spins along c": {"Mn": 0.002}}}, "structure": {"cell": {"a": 6.855, "b": 10.656, "c": 6.306}, "sites": [["Mn", "4c", 0, 0.0584, 0.25], ["Se", "8d", 0.1295, 0.3445, 0.0375], ["O", "4c", 0, 0.4288, 0.25], ["O", "8d", 0.1641, 0.0681, 0.546], ["O", "8d", 0.1952, 0.2128, 0.1604]], "relaxed_in": "r²SCAN+U (U = 1.7 eV on Mn)", "starting_structure": "a measured one from the Crystallography Open Database"}, "ground_state": {"method": "r²SCAN+U", "program": "dft", "energy_above_hull_meV_per_atom": 0, "magnetic_order": "antiferromagnetic"}, "notes_on_the_results": {"notes": ["In the calculated order, spins are parallel out to 3.39 Å, and opposed in all of the Mn–Mn pairs at 6.19 Å and in none at 6.31 Å. The real crystal's pattern can be another.", "Spin–orbit coupling is added to the collinear state by second variation. In r²SCAN the spin moments within atomic spheres are Mn ±4.24, O2 ±0.03 μB. This calculation leaves out the U, so its moments and gap differ from the ground state's. Without spin–orbit coupling, and on a rough k-mesh, the gap is about 2.1 eV.", "The easiest direction comes out as a. Spins along c cost 0.0038 meV per magnetic atom more, and along b, the hardest, 0.0916. The barrier between the first two is K = 0.0053 MJ/m³. K is less than semilocal functionals usually miss by in an insulator, so which direction is easier isn't settled.", "In meV per magnetic atom, the energy along c less that along a is made of +0.089 from spin–orbit coupling in second variation and −0.085 from the dipolar fields between the atoms (without a sample's shape). Half the change in each element's spin–orbit energy is Mn +0.046, Se +0.041, O +0.002. That splits what two elements cause together equally between them, and would add up to the first part if second order were exact.", "Orbital moments are means over a site's atoms, projected on orthogonalised (Löwdin) atomic orbitals, in second variation, and positive where parallel to the atom's spin.", "The dipolar part is summed over the spin density of the run without spin–orbit coupling. It leaves out each atom's field on itself, taking an atom to be all the points that lie nearest to it. With touching spheres as the atoms, it would be −0.079 meV per magnetic atom, in place of −0.085.", "In its projected form, r²SCAN sees the spin density only along the direction that is being tested, so a tilt of the spins away from that direction has no exchange field. Symmetry lets the spins cant when they lie along some of these directions. The projected form leaves out the energy of that canting, which can exceed the whole anisotropy, and reverse its sign. Second variation in the multicollinear form, which includes canting but can also give an ion a false anisotropy, above all one of spin ½, would make the whole energy along c less that along a +0.0103 meV per magnetic atom, in place of +0.0038.", "The finest k-mesh has 192 points, with a smearing of 0.05 eV. The directions are compared by their free energies at that smearing. The PAW data and the cutoff, of 594 eV, are the defaults of the DFT code."]}, "run_times": {"this_property": ["r²SCAN single point (32 atoms, 24 k-points, spin-polarised): 20 s on 8 vCPUs (Intel Xeon).", "NumPy and SciPy, dipolar sum over the spin density: 23 s on 8 vCPUs (Intel Xeon).", "r²SCAN single point with force-theorem magnetic anisotropy, continued from the converged state, 3 runs (32 atoms, 24 k-points, spin-polarised): from 66 s to 3.9 min (192-point k-mesh for the non-self-consistent bands) on 8 vCPUs (Intel Xeon), summing to 8.2 min.", "Together these used 72 vCPU-minutes."]}}